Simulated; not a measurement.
{"formula": "TiPdCuSn", "space_group": "F-43m", "property": "optical response and colour of a metal", "method": {"name": "r²SCAN", "program": "dft", "known_error": "In our tests on 21 metals, its reflectance near 633 nm missed the measured one by 4 percentage points in the median, but by 19 to 28 in copper, TiN and AuAl₂, and in an earlier test by 38 in VN."}, "notes": ["The spectrum is that of independent particles, without local fields or spin–orbit coupling. The free electrons' damping isn't calculated, but taken as 0.1 eV. The transitions between bands are smeared by 0.1 eV, and their lifetimes, which would smooth peaks and dips, are left out.", "A reflectance is a flat surface's at normal incidence, and the colour is that of its mirror reflection in daylight. They and ε are means over polarisations. The film is free-standing and has that mean ε, and the sunlight is AM1.5G. The sphere is far smaller than the wavelength, and a value for a range is a mean over photon energy. The dip is the lowest clear local minimum from 390 to 750 nm, and its place is only rough.", "r²SCAN puts the filled d bands of Cu too high, so any transitions from them begin too low, in a true metal by some tenths of an eV.", "The lowest plasmon is taken as the first energy at which ε₁ rises through zero with an ε₂ under 2, or under 5 if that zero is sharp. The strongest peak of energy loss can lie far higher. Over 8 eV ε₁ often grazes zero, so the plasmon can be many eV wide, and another zero could have counted. Its energy hasn't been tested against measurement."], "structure": {"cell": {"a": 6.33}, "sites": [["Ti", "4a", 0, 0, 0], ["Pd", "4c", 0.25, 0.25, 0.25], ["Cu", "4d", 0.75, 0.75, 0.75], ["Sn", "4b", 0.5, 0.5, 0.5]], "relaxed_in": "r²SCAN", "starting_structure": "a calculated one from the Open Quantum Materials Database"}, "values": {"unscreened_plasma_energy_of_free_electrons_eV": 4.16, "lowest_plasmon_eV": 13.83, "interband_onset_eV": null, "reflectance_percent": {"450 nm": 50, "550 nm": 37, "633 nm": 44, "650 nm": 45}, "permittivity_at_633_nm": {"ε1": 4.6, "ε2": 14}, "dip_in_reflectance": {"wavelength_nm": 520, "reflectance_percent": 35}, "interband_ε2": {"0.5 eV": 4.5, "0.75 eV": 23, "1 eV": 20, "1.25 eV": 18, "1.5 eV": 21, "2 eV": 14, "3 eV": 22, "5 eV": 11}, "colour_CIELAB": {"L*": 69, "a*": 11, "b*": -10, "C*": 15}, "sunlight_absorbed_by_an_opaque_piece_percent": 52, "daylight_through_a_10_nm_film_percent": 36, "absorption_of_a_small_sphere_in_water_um2_per_um3": {"400 to 700 nm": 10, "700 to 1350 nm": 6.1}, "mean_interband_ε2_from_800_to_2500_nm": 19}, "ground_state": {"method": "r²SCAN", "program": "dft", "energy_above_hull_meV_per_atom": 116, "magnetic_order": "none"}, "notes_on_the_results": {"notes": ["The mean ε₁ first rises through zero at 0.68 eV, but with an ε₂ of 26 that is too damped to count as a plasmon. The lowest zero that is sharp, or has little loss, is the plasmon at 13.83 eV.", "Up to 8 eV, the mean ε₂ of the transitions between bands has local peaks of 23 at 0.8 eV, 26 at 2.9 eV, 19 at 4.0 eV and 7.3 at 6.8 eV. It is already over 1 at 0.3 eV, the lowest energy that is looked at, so no onset is given. A clear window, in which it stays under 1 just above the plasmon, is looked for only where the plasmon lies under 5 eV.", "Between 0.5 and 5 eV, a small sphere of it in water absorbs with its most prominent peak at 4.50 eV, where its cross-section for each volume is 52 μm² per μm³ and ε is −3.0 + 9.2i. The sphere's plasmon needs ε₁ near −3.5 and a small ε₂."]}, "run_times": {"this_property": ["r²SCAN single point with independent-particle optics (4 atoms, 1,024 k-points, 62 bands, k·p interpolation between the k-points): 45 s on 4 vCPUs (Intel Xeon)."]}}